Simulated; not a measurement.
{"property": "hyperfine couplings of a paramagnetic defect, as ESR and ENDOR would see them", "host": "monoclinic HfO₂", "formula": "HfO2", "defect": "an interstitial H", "symbol": "H_i", "charge": 0, "spin_S": "1/2", "method": "Every coupling is calculated by DFT, and not measured, in the plane-wave PAW program VASP 6.6.1 (a patched build), with the tensors as in Szász, Hornos, Marsman and Gali (Phys. Rev. B 88, 075202). Each is under its method's name: the screened hybrid HSE06; DD-PBE0, an unscreened hybrid with a share of 1/ε∞ = 0.22 of exact exchange (with ε∞ from r²SCAN in our DFT code); the meta-GGA r²SCAN; or the GGA PBEsol. With less exact exchange a trapped carrier tends to spread further. The cell has 144 sites, on r²SCAN's lattice from our DFT code, with the Γ point alone, a cutoff of 400 eV and the PAW files H, Hf_sv and O. The starting structure and the spin came from an earlier search over sites, shapes and spins, in r²SCAN and HSE06 in our DFT code. HSE06 relaxed it at that spin, aiming at forces under 0.05 eV/Å. Each method was then made self-consistent at that one structure and spin, from HSE06's orbitals. The contact term includes VASP's perturbative term for the core's polarisation at O, which VASP finds with a GGA's potential in every method. It leaves out the frozen core's polarisation at Hf. No quadrupole coupling is given for Hf, as the field gradient there depends too much on the PAW file or on spin–orbit coupling. The calculation is scalar-relativistic, with no spin–orbit coupling, and so has no g shift and no orbital term. It has no vibrations either. Nuclear spins, moments and abundances are from EasySpin's table, after Stone (IAEA INDC(NDS)-0658 and 0650).", "lab_check": "For nuclei other than transition-metal guests' own, the method passed its check against 73 measured couplings of 45 centres: HSE06's median error in a coupling's size was 7%, with 65 within 30%. DD-PBE0's was 7%, r²SCAN's 10% and PBEsol's 19%. HSE06's median error in 16 measured quadrupole couplings' sizes was 8%, and 58 of 71 centres had the point group of their source's model. Signs weren't checked, and many of the measured values were read from abstracts or from others' tables. Another 8 measured centres have no finished calculation.", "known_error": "In tests in HSE06 on a few centres, the largest coupling of the atom with the most spin changed by up to 7% in a cell twice as large (5 centres, in SiC, AlN, Si₃N₄ and HfO₂), by up to 3% with a higher cutoff and finer grids (9 centres), and by under 1% when relaxed further (10). In the first two of those tests, weaker couplings changed by up to 11% and 6%. All of those were at the Γ point. For five more centres in smaller cells of InGaZnO₄, In₂O₃ and ZnO, three of them at a mean-value point, the higher cutoff and finer grids changed none by over 4%. In narrower gaps the spin reaches further, and the errors are larger: for Se⁺ in Si, in PBEsol, 512 sites on a mesh changed the nearest Si's coupling by about 20%, and a weaker one by over a factor of two. Each PAW file was tested on a few small radicals or free ions, against all-electron X2C in PySCF in the same functional, with the coupling's operator by our own code. Each isotope below has VASP's error in a for the worst test with s-like spin, and for the worst with pure p or d spin, whose a comes from polarisation alone, where there was such a test. Those errors are percentages of the all-electron HSE06 value, and a positive one lies on the side away from zero. With p or d spin, much of r²SCAN's and PBEsol's difference from HSE06 in a is this error in the core's treatment, so b and the atoms' spins compare the functionals more fairly. The field gradients weren't tested in that way. Quadrupole couplings of B, Zn, Ga, Ge and In may be somewhat off. Searching 61 defects again, with three times the random moves, found a lower state at 7 of their 183 stable charges (4%).", "definitions": "Couplings are for H = S·A·I, with the state's whole spin S, and include the sign of the isotope's magnetic moment. The isotropic part a is the contact term. The axial part b is half of the dipolar principal value of largest size, so an axial tensor has a + 2b along its axis and a − b across it. At g = 2, 28.0 MHz splits a line by 1 mT. Vzz is the electric field gradient's principal value of largest size, and η is |Vxx − Vyy|/|Vzz|. In the methods other than HSE06, b and Vzz are from the principal values whose axes lie nearest to HSE06's. An atom's spin is the net spin, in electrons, of all the space that is nearer to it than to any other atom, so a vacancy's is shared among its neighbours. The parts by angular momentum are those within its PAW sphere, which misses much of a diffuse orbital and can take in some of a neighbour's. Places are in Å from the defect's middle. They and the axes are in the Cartesian frame of the primitive cell below. A small v is a vacancy.", "notes": ["In the search this charge was never the lowest, at any Fermi level in the gap, so it would be seen only out of equilibrium, as after light or irradiation."], "structure_in_HSE06": {"in_words": "One H lies between the sites, with 1 O at 1.80 Å and 1 Hf at 2.13 Å.", "atoms_as_element_x_y_z_spin": ["H 0.00 0.00 0.00 0.61", "O 0.68 -0.87 -1.42 0.14", "Hf -0.95 -0.17 1.90 0.05", "O 1.20 1.77 -0.42 0.03", "O 0.16 -1.78 1.27 0.06", "O -1.67 1.34 0.53 0.05", "O -2.13 -1.22 0.29 0.02", "O 0.76 0.91 2.20 0.01", "Hf -0.54 -2.35 -0.66 -0.01", "Hf 2.39 0.27 -1.13 0.00", "O -1.18 1.37 -2.08 0.00", "Hf -0.54 2.86 -0.68 0.00", "Hf -2.77 0.26 -1.11 0.00"]}, "spin_on_all_atoms_by_element": {"HSE06": {"H": 0.61, "Hf": 0.06, "O": 0.34}, "DD-PBE0": {"H": 0.6, "Hf": 0.06, "O": 0.34}, "r²SCAN": {"H": 0.59, "Hf": 0.06, "O": 0.35}, "PBEsol": {"H": 0.54, "Hf": 0.08, "O": 0.37}}, "isotopes": {"¹H": {"I": "1/2", "γ/2π_MHz/T": 42.577, "natural_abundance_percent": 99.9885, "tests_on_radicals": {"with s-like spin": {"all_electron_a_in_HSE06_MHz": 1440, "VASP's_error_percent": {"HSE06": 0, "r²SCAN": 1, "PBEsol": 0}}}}, "¹⁷O": {"I": "5/2", "γ/2π_MHz/T": -5.774, "Q_barn": -0.0256, "natural_abundance_percent": 0.038, "tests_on_radicals": {"with s-like spin": {"all_electron_a_in_HSE06_MHz": -275, "VASP's_error_percent": {"HSE06": 3, "r²SCAN": 15, "PBEsol": 6}}, "with pure p spin": {"all_electron_a_in_HSE06_MHz": -58.8, "VASP's_error_percent": {"HSE06": 5, "r²SCAN": 69, "PBEsol": 19}}, "VASP's_error_in_b_in_HSE06_percent": 2}}, "¹⁷⁷Hf": {"I": "7/2", "γ/2π_MHz/T": 1.728, "Q_barn": 3.37, "natural_abundance_percent": 18.6, "tests_on_radicals": {"with pure d spin": "none", "with s-like spin": {"all_electron_a_in_HSE06_MHz": 511, "VASP's_error_percent": {"HSE06": 10, "r²SCAN": 10, "PBEsol": 12}}, "VASP's_error_in_b_in_HSE06_percent": -7}}}, "about_the_shells": "No symmetry was imposed on the runs. The approximate point group has those of the crystal's operations that keep the nearby atoms within 0.07 Å (0.2 Å in a flexible network, if its bonds match), and the main spins and their couplings within 15%, in HSE06 or on a mesh if one was run. Spins and tensors are averaged over it, since the supercell and its k-point often have less symmetry than the defect. Where they split like nuclei by more than that, the group found is too low. A shell is the nuclei of one element that lie about as far from the defect's middle and whose principal values match within about 5% of the largest, by symmetry or by chance. Its values are their mean, and its place, neighbours and axis are those of one of them. Only the defect's own atoms, those with the most spin and the most strongly coupled are given, and none that lies nearly as close to the defect's image in the next cell. The values are for one frozen structure, whose spin can be gathered on fewer atoms than ESR finds. A real centre that hops or tunnels between like distortions shows their average, and one on another of the host's sites may differ.", "approximate_point_group": "C1", "shells": [{"nucleus": "¹H", "count": 1, "role": "the defect's own and the one with the most spin in HSE06", "place_Å": "0.00 0.00 0.00", "neighbours": "1 O at 1.80 Å and 2 Hf at 2.13 to 2.50 Å", "spin_on_each_atom": {"HSE06": 0.607, "DD-PBE0": 0.602, "r²SCAN": 0.595, "PBEsol": 0.544}, "spin_in_its_sphere_in_HSE06": {"s": 0.297, "p": 0.003}, "isotropic_a_MHz": {"HSE06": 1123, "DD-PBE0": 1115, "r²SCAN": 1141, "PBEsol": 972}, "axial_b_MHz": {"HSE06": 6.33, "DD-PBE0": 6.3, "r²SCAN": 6.35, "PBEsol": 6.21}, "principal_values_in_HSE06_MHz": [1136, 1121, 1113], "axis_of_b_in_HSE06": "-0.48 -0.16 0.86"}, {"nucleus": "¹⁷O", "count": 1, "place_Å": "0.68 -0.87 -1.42", "from_the_nearest_atom_with_the_most_spin_Å": 1.8, "neighbours": "1 H at 1.80 Å and 3 Hf at 2.07 to 2.15 Å", "spin_on_each_atom": {"HSE06": 0.138, "DD-PBE0": 0.139, "r²SCAN": 0.142, "PBEsol": 0.136}, "spin_in_its_sphere_in_HSE06": {"s": 0.009, "p": 0.115}, "isotropic_a_MHz": {"HSE06": -74.7, "DD-PBE0": -73.3, "r²SCAN": -81.1, "PBEsol": -61.8}, "core's_part_of_a_in_HSE06_MHz": 18.9, "axial_b_MHz": {"HSE06": -23.2, "DD-PBE0": -23.2, "r²SCAN": -23.8, "PBEsol": -21.7}, "principal_values_in_HSE06_MHz": [-121, -51.8, -51.3], "axis_of_b_in_HSE06": "-0.45 0.49 0.74", "quadrupole_coupling_eQVzz/h_MHz": {"HSE06": 1.19, "DD-PBE0": 1.19, "r²SCAN": 1.22, "PBEsol": 1.18}, "η_in_HSE06": 0.89}, {"nucleus": "¹⁷O", "count": 1, "place_Å": "-1.67 1.34 0.53", "from_the_nearest_atom_with_the_most_spin_Å": 2.2, "neighbours": "4 Hf at 2.12 to 2.25 Å and 1 H at 2.20 Å", "spin_on_each_atom": {"HSE06": 0.047, "DD-PBE0": 0.048, "r²SCAN": 0.048, "PBEsol": 0.052}, "spin_in_its_sphere_in_HSE06": {"s": 0.004, "p": 0.037}, "isotropic_a_MHz": {"HSE06": -31.5, "DD-PBE0": -31.0, "r²SCAN": -34.7, "PBEsol": -27.2}, "core's_part_of_a_in_HSE06_MHz": 6.09, "axial_b_MHz": {"HSE06": -8.07, "DD-PBE0": -8.13, "r²SCAN": -8.25, "PBEsol": -8.24}, "principal_values_in_HSE06_MHz": [-47.6, -23.5, -23.3], "axis_of_b_in_HSE06": "0.79 -0.51 -0.36", "quadrupole_coupling_eQVzz/h_MHz": {"HSE06": -0.71, "DD-PBE0": -0.71, "r²SCAN": -0.72, "PBEsol": -0.66}, "η_in_HSE06": 0.78}, {"nucleus": "¹⁷O", "count": 1, "place_Å": "0.16 -1.78 1.27", "from_the_nearest_atom_with_the_most_spin_Å": 2.2, "neighbours": "3 Hf at 2.04 to 2.14 Å and 1 H at 2.20 Å", "spin_on_each_atom": {"HSE06": 0.062, "DD-PBE0": 0.063, "r²SCAN": 0.062, "PBEsol": 0.069}, "spin_in_its_sphere_in_HSE06": {"s": 0.003, "p": 0.052}, "isotropic_a_MHz": {"HSE06": -19.6, "DD-PBE0": -19.1, "r²SCAN": -22.8, "PBEsol": -14.4}, "core's_part_of_a_in_HSE06_MHz": 8.74, "axial_b_MHz": {"HSE06": -10.9, "DD-PBE0": -10.9, "r²SCAN": -10.8, "PBEsol": -11.0}, "principal_values_in_HSE06_MHz": [-41.3, -8.84, -8.73], "axis_of_b_in_HSE06": "0.10 0.74 -0.67", "quadrupole_coupling_eQVzz/h_MHz": {"HSE06": -0.68, "DD-PBE0": -0.64, "r²SCAN": -0.56, "PBEsol": -0.46}, "η_in_HSE06": 0.99}, {"nucleus": "¹⁷⁷Hf", "count": 1, "place_Å": "-0.95 -0.17 1.90", "from_the_nearest_atom_with_the_most_spin_Å": 2.13, "neighbours": "7 O at 2.05 to 2.26 Å and 1 H at 2.13 Å", "spin_on_each_atom": {"HSE06": 0.048, "DD-PBE0": 0.049, "r²SCAN": 0.047, "PBEsol": 0.057}, "spin_in_its_sphere_in_HSE06": {"s": 0.001, "p": 0.004, "d": 0.052}, "isotropic_a_MHz": {"HSE06": 19.9, "DD-PBE0": 19.6, "r²SCAN": 17.5, "PBEsol": 21.0}, "axial_b_MHz": {"HSE06": 7.7, "DD-PBE0": 7.76, "r²SCAN": 7.41, "PBEsol": 7.84}, "principal_values_in_HSE06_MHz": [35.3, 12.7, 11.7], "axis_of_b_in_HSE06": "-0.49 -0.14 0.86"}, {"nucleus": "¹⁷O", "count": 1, "place_Å": "1.20 1.77 -0.42", "from_the_nearest_atom_with_the_most_spin_Å": 2.18, "neighbours": "3 Hf at 2.05 to 2.14 Å and 1 H at 2.18 Å", "spin_on_each_atom": {"HSE06": 0.027, "DD-PBE0": 0.027, "r²SCAN": 0.026, "PBEsol": 0.028}, "spin_in_its_sphere_in_HSE06": {"s": 0.002, "p": 0.022}, "isotropic_a_MHz": {"HSE06": -17.2, "DD-PBE0": -17.0, "r²SCAN": -18.5, "PBEsol": -15.1}, "core's_part_of_a_in_HSE06_MHz": 3.5, "axial_b_MHz": {"HSE06": -4.81, "DD-PBE0": -4.82, "r²SCAN": -4.8, "PBEsol": -4.55}, "principal_values_in_HSE06_MHz": [-26.8, -12.5, -12.3], "axis_of_b_in_HSE06": "0.54 0.77 -0.35", "quadrupole_coupling_eQVzz/h_MHz": {"HSE06": -0.69, "DD-PBE0": -0.66, "r²SCAN": -0.58, "PBEsol": -0.51}, "η_in_HSE06": 0.29}, {"nucleus": "¹⁷⁷Hf", "count": 1, "place_Å": "-3.21 2.42 1.50", "from_the_nearest_atom_with_the_most_spin_Å": 4.29, "neighbours": "7 O at 2.04 to 2.25 Å", "spin_on_each_atom": {"HSE06": 0.006, "DD-PBE0": 0.006, "r²SCAN": 0.007, "PBEsol": 0.008}, "spin_in_its_sphere_in_HSE06": {"p": 0.001, "d": 0.006}, "isotropic_a_MHz": {"HSE06": 15.3, "DD-PBE0": 15.7, "r²SCAN": 16.1, "PBEsol": 18.4}, "axial_b_MHz": {"HSE06": 1.1, "DD-PBE0": 1.13, "r²SCAN": 1.08, "PBEsol": 1.29}, "principal_values_in_HSE06_MHz": [17.6, 14.3, 14.2], "axis_of_b_in_HSE06": "0.76 -0.58 -0.29"}, {"nucleus": "¹⁷O", "count": 1, "place_Å": "-2.13 -1.22 0.29", "from_the_nearest_atom_with_the_most_spin_Å": 2.47, "neighbours": "4 Hf at 2.14 to 2.26 Å", "spin_on_each_atom": {"HSE06": 0.024, "DD-PBE0": 0.024, "r²SCAN": 0.024, "PBEsol": 0.027}, "spin_in_its_sphere_in_HSE06": {"s": 0.001, "p": 0.02}, "isotropic_a_MHz": {"HSE06": -8.26, "DD-PBE0": -8.07, "r²SCAN": -9.56, "PBEsol": -6.65}, "core's_part_of_a_in_HSE06_MHz": 3.31, "axial_b_MHz": {"HSE06": -4.41, "DD-PBE0": -4.43, "r²SCAN": -4.51, "PBEsol": -4.55}, "principal_values_in_HSE06_MHz": [-17.1, -3.89, -3.82], "axis_of_b_in_HSE06": "0.88 0.35 -0.32", "quadrupole_coupling_eQVzz/h_MHz": {"HSE06": 0.67, "DD-PBE0": 0.67, "r²SCAN": 0.67, "PBEsol": 0.65}, "η_in_HSE06": 0.93}], "agreement_between_methods": {"about": "Each is against HSE06. The overlap is 1 − Σ|s − s′|/Σ(|s| + |s′|) over all atoms, and is 1 where their spins are the same. The counts and the mean are over the shells above that have a principal value of 5 MHz or more in HSE06, and the mean is of the changes' sizes, in the principal value whose axis lies nearest to that of HSE06's largest. DD-PBE0 has nearly HSE06's share of exact exchange in this host, so their agreement is little test.", "DD-PBE0": {"overlap_of_the_atoms'_spins": 0.99, "shells_with_the_same_sign_of_a": "8 of 8", "same_strongest_shell": true, "mean_change_in_the_largest_principal_value_percent": 1}, "r²SCAN": {"overlap_of_the_atoms'_spins": 0.99, "shells_with_the_same_sign_of_a": "8 of 8", "same_strongest_shell": true, "mean_change_in_the_largest_principal_value_percent": 6}, "PBEsol": {"overlap_of_the_atoms'_spins": 0.94, "shells_with_the_same_sign_of_a": "8 of 8", "same_strongest_shell": true, "mean_change_in_the_largest_principal_value_percent": 11}}, "host_crystal": {"space_group": "P2_1/c", "primitive_cell_Å": ["5.1136 0.0000 -0.0068", "0.0000 5.1816 0.0000", "-0.8647 0.0000 5.2237"], "supercell_matrix": [[-1, 2, -1], [1, 2, 1], [2, -1, -1]], "nearest_image_Å": 12.4}, "run_times": ["a rough start in PBEsol or PBEsol+U, an HSE06 relaxation, and the couplings in HSE06 and then in the three other methods, in VASP (145 atoms): 5,206 s on 16 vCPUs (Intel Xeon)."]}